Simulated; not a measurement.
{"formula": "TlHgGaF6", "space_group": "P312", "property": "point defect", "of": {"defect": "Tl on Hg's site"}, "method": {"name": "r²SCAN supercell at one k-point, searched from several starting structures in PBEsol, corrected for its size, and set against HSE06's band edges", "program": "VASP 6.6.1, with our DFT code for the band edges and the permittivity, and pydefect 0.10.1 for the correction"}, "notes": ["Charges from +1 to −1 were calculated, in a supercell of 54 atoms whose images lie 9.9 Å apart. There, at one mean-value k-point, away from Γ, VASP relaxed ten defect structures with PBEsol, and then, with r²SCAN, the best at each charge that the defect held. A relaxation stops, often at its first step in the second functional, once it is predicted to gain under 4 meV more in the first or 8 meV in the second, and that gain is counted. One that runs out of steps may have up to 50 meV left. The size correction (after Kumagai and Oba) uses a static permittivity of 8.3 to 15.1 by axis.", "Only the nearest neighbours are listed, so longer bonds may be left out. In such a compound of Tl, HSE06's gap may be too wide as well as too narrow, and the levels' depths err with it. The edges' error also passes into the formation energies of charged states, and of those with a shallow or localised carrier.", "The remaining notes are on the crystal's structure and ground state.", "Without spin–orbit coupling, the gap in r²SCAN of a halide of Tl or Pb is typically about 10% too narrow."], "caution": "Some of these results are doubtful; see the notes after them.", "values": {"host_band_gap_eV": 3.89, "stable_charges": [1, -1], "transition_levels": [{"charges": "+1/-1", "above_valence_band_eV": 1.77, "below_conduction_band_eV": 2.13}], "formation_energy_with_fermi_level_at_valence_band_top_eV": {"+1": -1.28, "0": 0.73, "-1": 2.25}, "formation_energy_with_fermi_level_in_mid_gap_eV": 0.3, "growth_for_these_energies": {"favours_the_defect": "most", "chemical_potentials_from_elements_at_0_K_eV": {"Tl": -1.92, "Hg": -0.7}, "in_equilibrium_with": ["the phases into which the crystal would decompose, in its place", "solid HgF₂ from the Materials Project", "solid TlF₂ from OQMD"]}, "opposite_growth": {"chemical_potentials_from_elements_at_0_K_eV": {"Tl": -2.08, "Hg": -0.59}, "in_equilibrium_with": ["the phases into which the crystal would decompose, in its place", "solid TlGaF₄ (structure by analogy)", "solid HgF from the Materials Project", "solid GaF₃ from the Materials Project"], "adds_to_formation_energy_eV": 0.28}, "capture_of_a_carrier": {"charge_before": 0, "captures": "hole", "zero_phonon_line_eV": 2.01, "relaxation_energy_eV": 1.58, "mean_phonon_energy_meV": 34, "huang_rhys_factor": 46.5, "classical_barrier_to_nonradiative_capture_eV": 0.03, "emission_peak_if_radiative_eV": null, "emission_width_at_300_K_eV": null}}, "structure": {"cell": {"a": 5.726, "c": 5.65}, "sites": [["Tl", "1a", 0, 0, 0], ["Hg", "1d", "1/3", "2/3", 0.5], ["Ga", "1f", "2/3", "1/3", 0.5], ["F", "6l", 0.4016, 0.0525, 0.6914]], "relaxed_in": "r²SCAN", "starting_structure": "a calculated one from the Alexandria database"}, "ground_state": {"method": "r²SCAN", "program": "our DFT code", "energy_above_hull_meV_per_atom": 36, "magnetic_order": "none"}, "notes_on_the_results": {"notes": ["Aligned by the mean electrostatic potential, HSE06's valence-band top lies 0.43 eV below r²SCAN's, and its conduction-band bottom 0.48 eV above r²SCAN's, whose gap is 2.99 eV with the supercell's settings. These values leave out spin–orbit coupling, which narrows the ground state's gap by 0.03 eV. Unless it is said below, a deep level stays put while those edges move, so its depth changes by that edge's shift.", "The level (+1/−1) takes more than one electron at once (negative U), and there the charge 0 lies 0.25 eV higher.", "At a charge of +1, it has 6 F at 2.20 Å, where Hg had 6 F at 2.31 Å. At a charge of −1, it has 6 F at 2.69 to 2.73 Å, where Hg had 6 F at 2.31 Å, and lies 1.0 Å off the site, and 6 F atoms have moved 0.6 to 0.7 Å off their sites.", "These energies put the crystal 36 meV per atom above its competing phases of other formulas, so it is taken as level with them, which narrows the chemical potentials' range or fixes them.", "At a charge of 0 the defect can capture a hole from the valence-band top, which frees 2.01 eV. The atoms then move, by 4.5 amu^½ Å in mass-weighted distance, and give 1.58 eV to phonons, so the emission peaks at 0.44 eV. Of that relaxation, 0.45 eV is the correction for the cell's size, mostly for the ions' polarisation beyond it. The motion and its forces are only those within the cell. By the forces that set off that motion, the phonons' mean energy is 34 meV, and so the Huang–Rhys factor is 47. That makes the band 0.54 eV wide at half its height in the cold, and 0.72 eV at 300 K. The two states' parabolas cross 0.03 eV up, which is the classical barrier to capture without light. Any error in HSE06's gap passes into these energies. This capture is at the level (+1/0), 2.01 eV above the valence-band top and 1.88 eV below the conduction-band bottom. That isn't among the levels above, since the state at a charge of 0 misses being stable by 0.25 eV where it comes nearest. In that state, with one unpaired electron and 49% of the atoms' spin on one Tl, it has 6 F at 2.39 Å, where Hg had 6 F at 2.31 Å. Stiff modes rule the phonons' mean energy, so the Huang–Rhys factor is a lower bound. By these energies so much of what the capture frees goes to phonons that it would hardly give light, so its peak and width are only for information. The hole is taken from its band's edge, though by this method it first traps itself in this crystal, by 1.09 eV, which would lower the zero-phonon line by as much. In our tests in GaN, this method's emission peaks were 0.15 to 0.9 eV too low.", "F₂ is taken as no richer than at 1000 K and 1 bar, and all else is at 0 K. With the Fermi level less than 1.28 eV above the valence-band top, or less than 1.64 eV below the conduction-band bottom, its energy is below zero, so it would form until it had pushed the Fermi level back."], "on_the_method": {"known_error": "This sort of defect wasn't checked systematically, but donors' levels deeper than 0.1 eV were 0.4 eV from measured ones on average, and anion vacancies' 0.6 eV; formation energies were 0.5 eV off for Schottky and Frenkel pairs, nearly all in halides, and a like calculation of neutral oxygen vacancies was 0.8 eV off."}}, "run_times": {"this_property": ["Our DFT code, r²SCAN single point (9 atoms, 7×7×7 k-mesh): 8 s on 4 vCPUs (AMD EPYC).", "Our DFT code, HSE06 single point with band energies (9 atoms, 4×4×4 k-mesh, bands at 1 k-point): 15 s on 16 vCPUs (AMD EPYC).", "Our DFT code, r²SCAN single point with band energies (9 atoms, 5×5×5 k-mesh, bands at 4 k-points): 5 s on 4 vCPUs (AMD EPYC).", "Our DFT code, r²SCAN DFPT Γ-point phonons, permittivity and Born charges with their ground state (9 atoms, 4×4×4 k-mesh, further k-points of its own for the field's response): 11 s on 16 vCPUs (AMD EPYC).", "pydefect, finite-size charge corrections, 11 runs: 2 s each on 4 vCPUs (AMD EPYC), summing to 22 s.", "Its runs, timed or not, include those on the perfect crystal, and any on an element, but not those behind its hull of competing phases."]}}